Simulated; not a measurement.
{"formula": "K6SnBr8", "space_group": "R-3", "property": "effective masses", "method": {"name": "r²SCAN+rVV10 without spin–orbit coupling or phonons, as the bare bands' conductivity masses, averaged over each edge's carriers at 300 K", "program": "The DFT code and BoltzTraP2 26.3.1", "known_error": "We have no test on bands as narrow as its holes', whose masses depend strongly on the functional, and whose real carriers often hop as small polarons, while in our tests the electrons' masses of 12 semiconductors were 8% off HSE06's."}, "notes": ["A carrier's mass is the harmonic mean over directions.", "The distance to the next band is the least at one k-point, among the states within 0.1 eV of the edge.", "A density-of-states mass gives the effective density of states at 300 K, and can lie under the conductivity mass where a band isn't parabolic.", "Spin–orbit coupling on its heavy atoms can change the masses markedly.", "Coordinates of k are in the reciprocal axes of the conventional cell.", "The remaining notes are on the crystal's structure and ground state.", "The gap of a halide in r²SCAN+rVV10 is typically 25 to 35% too narrow, by our tests.", "With spin–orbit coupling a gap in r²SCAN+rVV10 is usually too narrow, so it needn't be nearer the real one than the gap without."], "caution": "The crystal's structure or ground state is in some doubt; see the notes after the results.", "values": {"electron_mass_mₑ": 2.2, "electron_masses_by_direction_mₑ": {"in the ab plane": 2.3, "along c": 2.2}, "electron_density_of_states_mass_mₑ": 4.9, "effective_density_of_conduction_states_at_300_K_per_cm3": 2.7e+20, "conduction_bottom_at": "zone-boundary point k = (0.5, 0, 0.5)", "distance_to_the_next_conduction_band_eV": 0.07, "hole_mass_mₑ": 16, "hole_masses_by_direction_mₑ": {"in the ab plane": 16, "along c": 18}, "hole_density_of_states_mass_mₑ": 7.6, "effective_density_of_valence_states_at_300_K_per_cm3": 5.2e+20, "valence_top_at": "zone-boundary point k = (0, 0, 1.5)", "distance_to_the_next_valence_band_eV": 0.74}, "structure": {"cell": {"a": 9.607, "c": 19.312}, "sites": [["K", "18f", 0.0147, 0.4002, 0.9219], ["Sn", "3a", 0, 0, 0], ["Br", "6c", 0, 0, 0.3392], ["Br", "18f", 0.0093, 0.2586, 0.0883]], "relaxed_in": "r²SCAN+rVV10", "starting_structure": "a calculated one from the Alexandria database"}, "ground_state": {"method": "r²SCAN+rVV10", "program": "dft", "energy_above_hull_meV_per_atom": 32, "magnetic_order": "none"}, "notes_on_the_results": {"notes": ["The remaining notes are on the crystal's structure and ground state.", "Another structure of this formula, one built by analogy in space group Fm-3m, lies 20 meV per atom below the crystal."]}, "run_times": {"this_property": ["r²SCAN+rVV10 single point with band energies, 5 runs (15 atoms, 3×3×3 k-mesh): from 9 s (bands at 23 k-points) to 40 s (bands at 320 k-points) on 16 vCPUs (Intel Xeon), summing to 2.1 min.", "BoltzTraP2, band interpolation and Boltzmann transport (15 atoms, 4 bands, 438 irreducible k-points): 4 s on 4 vCPUs (AMD EPYC).", "Together these used 33 vCPU-minutes."]}}